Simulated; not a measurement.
{"material": "amorphous Mg₀.₆B₀.₄O₁.₂ on 4H-SiC", "family": "amorphous insulators on GaN and silicon carbide", "design": {"channel": "4H-SiC", "host": "Mg", "guest": "B", "share": 0.4, "nitrogen": 0}, "what": "one periodic stack of amorphous Mg₀.₆B₀.₄O₁.₂ and 4H-SiC(0001), with two interfaces", "formula": "Mg33B22C120H24O78Si120", "method": "Quenched from the melt with the learned potential PET-MAD, and partly relaxed in r²SCAN with the channel's inner planes held. The barriers use this stack's line-up, HSE06 edges for the channel, and dielectric-dependent PBE0 edges for the vibrating glass. The channel is two mirrored halves, whose backs are capped with hydrogen and face each other across a gap.", "check_against_measurements": {"summary": "Barriers for holes were compared with 18 photoemission values from three groups, mostly of simple oxides on GaN. A change of insulator within one group's values was 0.63 eV off, against 1.03 eV for predicting no change, but among the metal oxides alone it was hardly better than predicting no change. Barriers for electrons failed the same check (1.6 eV off, no better than no change), and oxynitrides, the interface's own dipole and the other properties are unchecked.", "properties": {"barrier for holes": {"bar": "missed, with an error in a change of 0.63 eV, where 0.5 was allowed and predicting no change gives 1.03", "least_change_taken_as_resolved": "0.65 eV"}}, "failed": {"barrier for electrons": "an error in a change of 1.63 eV, against a bar of 0.50 and 1.60 for predicting no change"}}, "known_limit": "Against 12 measured cases on GaN and SiC, ten of this method's conduction edges were within about 0.8 eV, as often high as low. MgO's was about 3 eV too low, and that of an oxide of Al and Ti 1.5 eV too high. So a change in the barrier for electrons between insulators was no better than predicting none.", "caveats": ["By our own rule, a cell is partly crystallised if its cations' strongest Bragg peak is over half a perfect crystal's. Glassy ones have 0.15 to 0.4 of it, and some lie between.", "The hybrid's gaps of these glasses can miss those of real films by about 2 eV either way. Silica's is 9.9 eV against a measured 8.9 (Afanas'ev and Stesmans, 2000), and MgO's barriers on GaN are 2.3 eV for holes and 0.1 for electrons, against a measured 1.2 and 2.8 (Supardan and colleagues, 2019)."], "why_null": "On GaN, this method put the conduction edge about 3 eV too low for MgO, and 1.5 eV too high for an oxide of Al and Ti, so it gives no barrier for electrons for insulators like those.", "quench_ps": 13.8, "partly_crystallised": false, "strongest_bragg_peak_of_the_cations": 0.137, "barriers_ev": {"electrons": null, "holes": 2.577}, "r2scan_gap_at_one_k_point_ev": 2.867, "largest_force_left_ev_angstrom": 0.101, "structure_from_learned_potential": {"lattice_angstrom": [[9.228, 5.328, 0.0], [-9.228, 5.328, 0.0], [0.0, 0.0, 44.473]], "sites_fractional": [["Si", 0.0007, 0.5056, 0.6145], ["Si", 0.1656, 0.8301, 0.6154], ["Si", 0.9976, 0.0006, 0.6179], ["Si", 0.1692, 0.3419, 0.615], ["Si", 0.3318, 0.6636, 0.6145], ["Si", 0.3315, 0.166, 0.6177], ["Si", 0.4995, 0.5031, 0.616], ["Si", 0.6688, 0.8336, 0.6181], ["Si", 0.5014, 0.0035, 0.6181], ["Si", 0.6645, 0.3359, 0.6163], ["Si", 0.8354, 0.6695, 0.6159], ["Si", 0.8337, 0.1696, 0.6162], ["C", 0.168, 0.6678, 0.6008], ["C", 0.332, 0.9994, 0.6033], ["C", 0.1654, 0.1696, 0.604], ["C", 0.3345, 0.5014, 0.6004], ["C", 0.5002, 0.8343, 0.6039], ["C", 0.497, 0.3334, 0.6026], ["C", 0.6675, 0.6681, 0.6022], ["C", 0.8327, 0.0013, 0.6026], ["C", 0.6664, 0.1691, 0.6026], ["C", 0.8321, 0.5009, 0.6018], ["C", 0.0023, 0.837, 0.6023], ["C", 0.0006, 0.3374, 0.6021], ["Si", 0.167, 0.667, 0.5587], ["Si", 0.3331, 0.9999, 0.5601], ["Si", 0.1664, 0.167, 0.5602], ["Si", 0.3336, 0.5, 0.5587], ["Si", 0.5005, 0.8339, 0.5603], ["Si", 0.4993, 0.3332, 0.5599], ["Si", 0.6668, 0.667, 0.5598], ["Si", 0.8329, 0.9997, 0.5601], ["Si", 0.6664, 0.1668, 0.5599], ["Si", 0.8326, 0.4998, 0.5594], ["Si", 0.0004, 0.8344, 0.5597], ["Si", 0.9999, 0.3339, 0.5594], ["C", 0.1667, 0.5, 0.5456], ["C", 0.3333, 0.8333, 0.5456], ["C", 0.1667, 1.0, 0.5456], ["C", 0.3333, 0.3333, 0.5456], ["C", 0.5, 0.6667, 0.5456], ["C", 0.5, 0.1667, 0.5456], ["C", 0.6667, 0.5, 0.5456], ["C", 0.8333, 0.8333, 0.5456], ["C", 0.6667, 1.0, 0.5456], ["C", 0.8333, 0.3333, 0.5456], ["C", 0.0, 0.6667, 0.5456], ["C", 0.0, 0.1667, 0.5456], ["Si", 0.1667, 0.5, 0.503], ["Si", 0.3333, 0.8333, 0.503], ["Si", 0.1667, 1.0, 0.503], ["Si", 0.3333, 0.3333, 0.503], ["Si", 0.5, 0.6667, 0.503], ["Si", 0.5, 0.1667, 0.503], ["Si", 0.6667, 0.5, 0.503], ["Si", 0.8333, 0.8333, 0.503], ["Si", 0.6667, 1.0, 0.503], ["Si", 0.8333, 0.3333, 0.503], ["Si", 0.0, 0.6667, 0.503], ["Si", 0.0, 0.1667, 0.503], ["C", 0.1667, 0.6667, 0.4888], ["C", 0.3333, 0.0, 0.4888], ["C", 0.1667, 0.1667, 0.4888], ["C", 0.3333, 0.5, 0.4888], ["C", 0.5, 0.8333, 0.4888], ["C", 0.5, 0.3333, 0.4888], ["C", 0.6667, 0.6667, 0.4888], ["C", 0.8333, 0.0, 0.4888], ["C", 0.6667, 0.1667, 0.4888], ["C", 0.8333, 0.5, 0.4888], ["C", 0.0, 0.8333, 0.4888], ["C", 0.0, 0.3333, 0.4888], ["Si", 0.1667, 0.6667, 0.4463], ["Si", 0.3333, 0.0, 0.4463], ["Si", 0.1667, 0.1667, 0.4463], ["Si", 0.3333, 0.5, 0.4463], ["Si", 0.5, 0.8333, 0.4463], ["Si", 0.5, 0.3333, 0.4463], ["Si", 0.6667, 0.6667, 0.4463], ["Si", 0.8333, 0.0, 0.4463], ["Si", 0.6667, 0.1667, 0.4463], ["Si", 0.8333, 0.5, 0.4463], ["Si", 0.0, 0.8333, 0.4463], ["Si", 0.0, 0.3333, 0.4463], ["C", 1.0, 0.5, 0.4323], ["C", 0.1667, 0.8333, 0.4323], ["C", 0.0, 0.0, 0.4323], ["C", 0.1667, 0.3333, 0.4323], ["C", 0.3333, 0.6667, 0.4323], ["C", 0.3333, 0.1667, 0.4323], ["C", 0.5, 0.5, 0.4323], ["C", 0.6667, 0.8333, 0.4323], ["C", 0.5, 1.0, 0.4323], ["C", 0.6667, 0.3333, 0.4323], ["C", 0.8333, 0.6667, 0.4323], ["C", 0.8333, 0.1667, 0.4323], ["Si", 1.0, 0.5, 0.3897], ["Si", 0.1667, 0.8333, 0.3897], ["Si", 0.0, 0.0, 0.3897], ["Si", 0.1667, 0.3333, 0.3897], ["Si", 0.3333, 0.6667, 0.3897], ["Si", 0.3333, 0.1667, 0.3897], ["Si", 0.5, 0.5, 0.3897], ["Si", 0.6667, 0.8333, 0.3897], ["Si", 0.5, 1.0, 0.3897], ["Si", 0.6667, 0.3333, 0.3897], ["Si", 0.8333, 0.6667, 0.3897], ["Si", 0.8333, 0.1667, 0.3897], ["C", 0.1667, 0.6667, 0.3756], ["C", 0.3333, 0.0, 0.3756], ["C", 0.1667, 0.1667, 0.3756], ["C", 0.3333, 0.5, 0.3756], ["C", 0.5, 0.8333, 0.3756], ["C", 0.5, 0.3333, 0.3756], ["C", 0.6667, 0.6667, 0.3756], ["C", 0.8333, 0.0, 0.3756], ["C", 0.6667, 0.1667, 0.3756], ["C", 0.8333, 0.5, 0.3756], ["C", 0.0, 0.8333, 0.3756], ["C", 0.0, 0.3333, 0.3756], ["H", 0.1667, 0.6667, 0.3515], ["H", 0.3333, 0.0, 0.3515], ["H", 0.1667, 0.1667, 0.3515], ["H", 0.3333, 0.5, 0.3515], ["H", 0.5, 0.8333, 0.3515], ["H", 0.5, 0.3333, 0.3515], ["H", 0.6667, 0.6667, 0.3515], ["H", 0.8333, 0.0, 0.3515], ["H", 0.6667, 0.1667, 0.3515], ["H", 0.8333, 0.5, 0.3515], ["H", 0.0, 0.8333, 0.3515], ["H", 0.0, 0.3333, 0.3515], ["Si", 0.998, 0.4992, 0.9993], ["Si", 0.1667, 0.8315, 0.999], ["Si", 0.0081, 0.0057, 0.0005], ["Si", 0.1676, 0.335, 0.0003], ["Si", 0.3332, 0.6644, 0.9992], ["Si", 0.3307, 0.1654, 0.0014], ["Si", 0.5004, 0.4991, 0.0012], ["Si", 0.6682, 0.8309, 0.0008], ["Si", 0.4959, 0.9967, 0.0004], ["Si", 0.6631, 0.3338, 0.9986], ["Si", 0.8322, 0.6716, 0.0009], ["Si", 0.8318, 0.1656, 0.0002], ["C", 0.1662, 0.6652, 0.0133], ["C", 0.3305, 0.9981, 0.0144], ["C", 0.1677, 0.1696, 0.0153], ["C", 0.3336, 0.5002, 0.0143], ["C", 0.5006, 0.8316, 0.0137], ["C", 0.4984, 0.3314, 0.0142], ["C", 0.6662, 0.6658, 0.0155], ["C", 0.8364, 0.9998, 0.0133], ["C", 0.665, 0.1669, 0.0135], ["C", 0.8317, 0.5019, 0.0127], ["C", 0.0019, 0.8354, 0.0135], ["C", 0.999, 0.3335, 0.0138], ["Si", 0.1666, 0.6664, 0.0562], ["Si", 0.3327, 0.9995, 0.0567], ["Si", 0.1667, 0.1673, 0.0573], ["Si", 0.3332, 0.5002, 0.0567], ["Si", 0.4999, 0.8327, 0.0565], ["Si", 0.4998, 0.3327, 0.0567], ["Si", 0.6665, 0.6664, 0.0573], ["Si", 0.8341, 0.0, 0.0565], ["Si", 0.6662, 0.167, 0.0563], ["Si", 0.8329, 0.5002, 0.0562], ["Si", 0.0006, 0.8338, 0.0566], ["Si", 0.9999, 0.3337, 0.0565], ["C", 0.1667, 0.5, 0.0706], ["C", 0.3333, 0.8333, 0.0706], ["C", 0.1667, 1.0, 0.0706], ["C", 0.3333, 0.3333, 0.0706], ["C", 0.5, 0.6667, 0.0706], ["C", 0.5, 0.1667, 0.0706], ["C", 0.6667, 0.5, 0.0706], ["C", 0.8333, 0.8333, 0.0706], ["C", 0.6667, 1.0, 0.0706], ["C", 0.8333, 0.3333, 0.0706], ["C", 0.0, 0.6667, 0.0706], ["C", 0.0, 0.1667, 0.0706], ["Si", 0.1667, 0.5, 0.1132], ["Si", 0.3333, 0.8333, 0.1132], ["Si", 0.1667, 1.0, 0.1132], ["Si", 0.3333, 0.3333, 0.1132], ["Si", 0.5, 0.6667, 0.1132], ["Si", 0.5, 0.1667, 0.1132], ["Si", 0.6667, 0.5, 0.1132], ["Si", 0.8333, 0.8333, 0.1132], ["Si", 0.6667, 1.0, 0.1132], ["Si", 0.8333, 0.3333, 0.1132], ["Si", 0.0, 0.6667, 0.1132], ["Si", 0.0, 0.1667, 0.1132], ["C", 0.1667, 0.6667, 0.1274], ["C", 0.3333, 0.0, 0.1274], ["C", 0.1667, 0.1667, 0.1274], ["C", 0.3333, 0.5, 0.1274], ["C", 0.5, 0.8333, 0.1274], ["C", 0.5, 0.3333, 0.1274], ["C", 0.6667, 0.6667, 0.1274], ["C", 0.8333, 0.0, 0.1274], ["C", 0.6667, 0.1667, 0.1274], ["C", 0.8333, 0.5, 0.1274], ["C", 0.0, 0.8333, 0.1274], ["C", 0.0, 0.3333, 0.1274], ["Si", 0.1667, 0.6667, 0.1699], ["Si", 0.3333, 0.0, 0.1699], ["Si", 0.1667, 0.1667, 0.1699], ["Si", 0.3333, 0.5, 0.1699], ["Si", 0.5, 0.8333, 0.1699], ["Si", 0.5, 0.3333, 0.1699], ["Si", 0.6667, 0.6667, 0.1699], ["Si", 0.8333, 0.0, 0.1699], ["Si", 0.6667, 0.1667, 0.1699], ["Si", 0.8333, 0.5, 0.1699], ["Si", 0.0, 0.8333, 0.1699], ["Si", 0.0, 0.3333, 0.1699], ["C", 1.0, 0.5, 0.1839], ["C", 0.1667, 0.8333, 0.1839], ["C", 0.0, 0.0, 0.1839], ["C", 0.1667, 0.3333, 0.1839], ["C", 0.3333, 0.6667, 0.1839], ["C", 0.3333, 0.1667, 0.1839], ["C", 0.5, 0.5, 0.1839], ["C", 0.6667, 0.8333, 0.1839], ["C", 0.5, 1.0, 0.1839], ["C", 0.6667, 0.3333, 0.1839], ["C", 0.8333, 0.6667, 0.1839], ["C", 0.8333, 0.1667, 0.1839], ["Si", 1.0, 0.5, 0.2265], ["Si", 0.1667, 0.8333, 0.2265], ["Si", 0.0, 0.0, 0.2265], ["Si", 0.1667, 0.3333, 0.2265], ["Si", 0.3333, 0.6667, 0.2265], ["Si", 0.3333, 0.1667, 0.2265], ["Si", 0.5, 0.5, 0.2265], ["Si", 0.6667, 0.8333, 0.2265], ["Si", 0.5, 1.0, 0.2265], ["Si", 0.6667, 0.3333, 0.2265], ["Si", 0.8333, 0.6667, 0.2265], ["Si", 0.8333, 0.1667, 0.2265], ["C", 0.1667, 0.6667, 0.2406], ["C", 0.3333, 0.0, 0.2406], ["C", 0.1667, 0.1667, 0.2406], ["C", 0.3333, 0.5, 0.2406], ["C", 0.5, 0.8333, 0.2406], ["C", 0.5, 0.3333, 0.2406], ["C", 0.6667, 0.6667, 0.2406], ["C", 0.8333, 0.0, 0.2406], ["C", 0.6667, 0.1667, 0.2406], ["C", 0.8333, 0.5, 0.2406], ["C", 0.0, 0.8333, 0.2406], ["C", 0.0, 0.3333, 0.2406], ["H", 0.1667, 0.6667, 0.2647], ["H", 0.3333, 0.0, 0.2647], ["H", 0.1667, 0.1667, 0.2647], ["H", 0.3333, 0.5, 0.2647], ["H", 0.5, 0.8333, 0.2647], ["H", 0.5, 0.3333, 0.2647], ["H", 0.6667, 0.6667, 0.2647], ["H", 0.8333, 0.0, 0.2647], ["H", 0.6667, 0.1667, 0.2647], ["H", 0.8333, 0.5, 0.2647], ["H", 0.0, 0.8333, 0.2647], ["H", 0.0, 0.3333, 0.2647], ["O", 0.6189, 0.0848, 0.9077], ["B", 0.7445, 0.0574, 0.7374], ["O", 0.3306, 0.6582, 0.9622], ["O", 0.2243, 0.3002, 0.7498], ["O", 0.9855, 0.1785, 0.8964], ["O", 0.1789, 0.0394, 0.9194], ["O", 0.1374, 0.7788, 0.8988], ["B", 0.0445, 0.6456, 0.834], ["Mg", 0.6265, 0.6794, 0.778], ["O", 0.4611, 0.8067, 0.7048], ["B", 0.7558, 0.78, 0.8965], ["B", 0.4213, 0.4717, 0.8792], ["Mg", 0.0031, 0.9044, 0.8055], ["O", 0.0167, 0.6499, 0.6957], ["O", 0.6747, 0.372, 0.8441], ["Mg", 0.2277, 0.7613, 0.793], ["B", 0.7191, 0.7247, 0.9499], ["Mg", 0.5406, 0.4061, 0.8164], ["O", 0.8368, 0.8202, 0.7754], ["O", 0.3516, 0.5327, 0.8653], ["Mg", 0.6467, 0.2015, 0.8719], ["O", 0.2069, 0.9684, 0.7151], ["B", 0.3969, 0.1149, 0.7889], ["O", 0.0438, 0.3737, 0.7477], ["O", 0.2032, 0.7325, 0.7487], ["Mg", 0.6939, 0.1886, 0.6766], ["B", 0.5925, 0.5376, 0.7172], ["Mg", 0.2728, 0.9747, 0.8885], ["O", 0.0687, 0.7631, 0.818], ["O", 0.0741, 0.5427, 0.8237], ["Mg", 0.3391, 0.6589, 0.7353], ["O", 0.5222, 0.4532, 0.861], ["O", 0.4563, 0.2132, 0.7659], ["Mg", 0.0304, 0.0378, 0.8768], ["O", 0.4053, 0.4316, 0.9084], ["O", 0.7082, 0.1436, 0.7523], ["B", 0.9674, 0.4781, 0.9324], ["O", 0.1609, 0.8037, 0.6537], ["Mg", 0.4334, 0.3924, 0.7563], ["O", 0.8653, 0.2926, 0.8706], ["O", 0.4321, 0.1149, 0.864], ["O", 0.1915, 0.0399, 0.8535], ["B", 0.5438, 0.9498, 0.7069], ["B", 0.3325, 0.1096, 0.8446], ["O", 0.6399, 0.3699, 0.8966], ["Mg", 0.6152, 0.251, 0.7353], ["B", 0.7958, 0.5076, 0.7746], ["O", 0.4636, 0.7437, 0.7716], ["Mg", 0.0144, 0.8103, 0.9316], ["O", 0.3177, 0.6318, 0.6516], ["B", 0.8612, 0.9003, 0.7502], ["O", 0.334, 0.161, 0.6547], ["O", 0.3104, 0.1557, 0.9641], ["Mg", 0.4819, 0.3407, 0.6726], ["O", 0.6792, 0.7953, 0.8747], ["O", 0.4863, 0.9885, 0.9641], ["O", 0.9033, 0.8538, 0.8997], ["O", 0.8154, 0.4009, 0.788], ["Mg", 0.3356, 0.822, 0.9406], ["Mg", 0.2223, 0.2345, 0.7938], ["O", 0.5973, 0.7789, 0.816], ["O", 0.4847, 0.5027, 0.6526], ["Mg", 0.1279, 0.0797, 0.7334], ["O", 0.9889, 0.0012, 0.6548], ["O", 0.1095, 0.2762, 0.8225], ["O", 0.4186, 0.8438, 0.8995], ["O", 0.165, 0.8292, 0.9622], ["B", 0.5447, 0.9646, 0.8906], ["O", 0.971, 0.61, 0.8622], ["O", 0.1704, 0.3662, 0.6532], ["O", 0.6809, 0.6785, 0.9209], ["B", 0.6181, 0.404, 0.8691], ["Mg", 0.3344, 0.9473, 0.743], ["O", 0.3539, 0.7182, 0.8201], ["Mg", 0.9989, 0.1998, 0.9406], ["O", 0.6727, 0.8232, 0.6546], ["B", 0.109, 0.3003, 0.7357], ["O", 0.6748, 0.5169, 0.7833], ["Mg", 0.7313, 0.9475, 0.8394], ["O", 0.8234, 0.6953, 0.9631], ["B", 0.0631, 0.6675, 0.6669], ["B", 0.9412, 0.2781, 0.8924], ["O", 0.7802, 0.351, 0.7066], ["B", 0.185, 0.0769, 0.9482], ["Mg", 0.3202, 0.9906, 0.6784], ["O", 0.3912, 0.4404, 0.7986], ["Mg", 0.9652, 0.4847, 0.7273], ["Mg", 0.5069, 0.6799, 0.6784], ["O", 0.6786, 0.8132, 0.9638], ["O", 0.4924, 0.0457, 0.7117], ["Mg", 0.0051, 0.1788, 0.6725], ["O", 0.0133, 0.5363, 0.6515], ["O", 0.0428, 0.0271, 0.9624], ["O", 0.8863, 0.5872, 0.7516], ["O", 0.5305, 0.3846, 0.7159], ["B", 0.0217, 0.653, 0.8903], ["O", 0.9417, 0.5713, 0.9157], ["O", 0.8257, 0.0111, 0.7523], ["Mg", 0.2533, 0.4915, 0.8245], ["O", 0.0495, 0.2008, 0.7131], ["Mg", 0.0397, 0.7747, 0.7317], ["O", 0.588, 0.9749, 0.861], ["O", 0.6973, 0.0144, 0.7075], ["O", 0.9208, 0.8838, 0.7241], ["O", 0.2779, 0.5154, 0.6978], ["Mg", 0.5733, 0.4267, 0.9315], ["Mg", 0.8652, 0.3798, 0.8312], ["O", 0.377, 0.1788, 0.816], ["O", 0.3642, 0.977, 0.7871], ["Mg", 0.8375, 0.822, 0.6792], ["Mg", 0.6541, 0.1562, 0.9466], ["O", 0.8543, 0.6767, 0.6519], ["O", 0.1708, 0.3348, 0.9635], ["O", 0.5319, 0.5887, 0.7374], ["O", 0.6583, 0.3423, 0.6535], ["O", 0.9406, 0.0267, 0.8351], ["O", 0.8442, 0.1827, 0.6527], ["O", 0.8275, 0.1599, 0.9637], ["O", 0.8547, 0.1773, 0.8158], ["O", 0.6933, 0.6213, 0.6971], ["Mg", 0.4705, 0.7459, 0.8607], ["B", 0.9715, 0.1647, 0.8245], ["Mg", 0.7957, 0.5124, 0.6811], ["Mg", 0.3402, 0.4947, 0.943], ["O", 0.5073, 0.5042, 0.9648], ["Mg", 0.8769, 0.2636, 0.7758], ["B", 0.4718, 0.7532, 0.8018], ["O", 0.9894, 0.4993, 0.9625], ["O", 0.6535, 0.3304, 0.9618], ["B", 0.2502, 0.5011, 0.6686], ["O", 0.5046, 0.0191, 0.6545], ["O", 0.1267, 0.0419, 0.7768], ["O", 0.9804, 0.3675, 0.9195]]}, "structure_after_r2scan": {"lattice_angstrom": [[9.228, 5.328, 0.0], [-9.228, 5.328, 0.0], [0.0, 0.0, 44.473]], "sites_fractional": [["Si", 0.0005, 0.5046, 0.6144], ["Si", 0.1653, 0.8291, 0.6153], ["Si", 0.9974, 0.9995, 0.6178], ["Si", 0.169, 0.3408, 0.6149], ["Si", 0.3316, 0.6626, 0.6146], ["Si", 0.3314, 0.1648, 0.6177], ["Si", 0.4993, 0.502, 0.6159], ["Si", 0.6687, 0.8326, 0.6181], ["Si", 0.5013, 0.0026, 0.6179], ["Si", 0.6647, 0.3353, 0.616], ["Si", 0.8356, 0.6687, 0.6159], ["Si", 0.8332, 0.1684, 0.6161], ["C", 0.1681, 0.667, 0.6007], ["C", 0.3317, 0.9984, 0.6032], ["C", 0.1656, 0.1689, 0.6039], ["C", 0.3343, 0.5006, 0.6004], ["C", 0.5, 0.8334, 0.6039], ["C", 0.4971, 0.3326, 0.6025], ["C", 0.6675, 0.6671, 0.6022], ["C", 0.8324, 0.0004, 0.6026], ["C", 0.6664, 0.1684, 0.6024], ["C", 0.8323, 0.5003, 0.6017], ["C", 0.0023, 0.8361, 0.6022], ["C", 0.0003, 0.3364, 0.602], ["Si", 0.1671, 0.6669, 0.5589], ["Si", 0.333, 0.9996, 0.5601], ["Si", 0.1664, 0.1669, 0.5603], ["Si", 0.3336, 0.4999, 0.5588], ["Si", 0.5004, 0.8336, 0.5604], ["Si", 0.4993, 0.3331, 0.5599], ["Si", 0.6669, 0.6668, 0.5599], ["Si", 0.8328, 0.9995, 0.5601], ["Si", 0.6664, 0.1667, 0.5599], ["Si", 0.8326, 0.4997, 0.5594], ["Si", 0.0004, 0.8343, 0.5598], ["Si", 0.9998, 0.3337, 0.5595], ["C", 0.1667, 0.5, 0.5456], ["C", 0.3333, 0.8333, 0.5456], ["C", 0.1667, 1.0, 0.5456], ["C", 0.3333, 0.3333, 0.5456], ["C", 0.5, 0.6667, 0.5456], ["C", 0.5, 0.1667, 0.5456], ["C", 0.6667, 0.5, 0.5456], ["C", 0.8333, 0.8333, 0.5456], ["C", 0.6667, 1.0, 0.5456], ["C", 0.8333, 0.3333, 0.5456], ["C", 0.0, 0.6667, 0.5456], ["C", 0.0, 0.1667, 0.5456], ["Si", 0.1667, 0.5, 0.503], ["Si", 0.3333, 0.8333, 0.503], ["Si", 0.1667, 1.0, 0.503], ["Si", 0.3333, 0.3333, 0.503], ["Si", 0.5, 0.6667, 0.503], ["Si", 0.5, 0.1667, 0.503], ["Si", 0.6667, 0.5, 0.503], ["Si", 0.8333, 0.8333, 0.503], ["Si", 0.6667, 1.0, 0.503], ["Si", 0.8333, 0.3333, 0.503], ["Si", 0.0, 0.6667, 0.503], ["Si", 0.0, 0.1667, 0.503], ["C", 0.1667, 0.6667, 0.4888], ["C", 0.3333, 0.0, 0.4888], ["C", 0.1667, 0.1667, 0.4888], ["C", 0.3333, 0.5, 0.4888], ["C", 0.5, 0.8333, 0.4888], ["C", 0.5, 0.3333, 0.4888], ["C", 0.6667, 0.6667, 0.4888], ["C", 0.8333, 0.0, 0.4888], ["C", 0.6667, 0.1667, 0.4888], ["C", 0.8333, 0.5, 0.4888], ["C", 0.0, 0.8333, 0.4888], ["C", 0.0, 0.3333, 0.4888], ["Si", 0.1667, 0.6667, 0.4463], ["Si", 0.3333, 0.0, 0.4463], ["Si", 0.1667, 0.1667, 0.4463], ["Si", 0.3333, 0.5, 0.4463], ["Si", 0.5, 0.8333, 0.4463], ["Si", 0.5, 0.3333, 0.4463], ["Si", 0.6667, 0.6667, 0.4463], ["Si", 0.8333, 0.0, 0.4463], ["Si", 0.6667, 0.1667, 0.4463], ["Si", 0.8333, 0.5, 0.4463], ["Si", 0.0, 0.8333, 0.4463], ["Si", 0.0, 0.3333, 0.4463], ["C", 1.0, 0.5, 0.4323], ["C", 0.1667, 0.8333, 0.4323], ["C", 0.0, 0.0, 0.4323], ["C", 0.1667, 0.3333, 0.4323], ["C", 0.3333, 0.6667, 0.4323], ["C", 0.3333, 0.1667, 0.4323], ["C", 0.5, 0.5, 0.4323], ["C", 0.6667, 0.8333, 0.4323], ["C", 0.5, 1.0, 0.4323], ["C", 0.6667, 0.3333, 0.4323], ["C", 0.8333, 0.6667, 0.4323], ["C", 0.8333, 0.1667, 0.4323], ["Si", 1.0, 0.5, 0.3897], ["Si", 0.1667, 0.8333, 0.3897], ["Si", 0.0, 0.0, 0.3897], ["Si", 0.1667, 0.3333, 0.3897], ["Si", 0.3333, 0.6667, 0.3897], ["Si", 0.3333, 0.1667, 0.3897], ["Si", 0.5, 0.5, 0.3897], ["Si", 0.6667, 0.8333, 0.3897], ["Si", 0.5, 1.0, 0.3897], ["Si", 0.6667, 0.3333, 0.3897], ["Si", 0.8333, 0.6667, 0.3897], ["Si", 0.8333, 0.1667, 0.3897], ["C", 0.1667, 0.6667, 0.3756], ["C", 0.3333, 0.0, 0.3756], ["C", 0.1667, 0.1667, 0.3756], ["C", 0.3333, 0.5, 0.3756], ["C", 0.5, 0.8333, 0.3756], ["C", 0.5, 0.3333, 0.3756], ["C", 0.6667, 0.6667, 0.3756], ["C", 0.8333, 0.0, 0.3756], ["C", 0.6667, 0.1667, 0.3756], ["C", 0.8333, 0.5, 0.3756], ["C", 0.0, 0.8333, 0.3756], ["C", 0.0, 0.3333, 0.3756], ["H", 0.1667, 0.6667, 0.3515], ["H", 0.3333, 0.0, 0.3515], ["H", 0.1667, 0.1667, 0.3515], ["H", 0.3333, 0.5, 0.3515], ["H", 0.5, 0.8333, 0.3515], ["H", 0.5, 0.3333, 0.3515], ["H", 0.6667, 0.6667, 0.3515], ["H", 0.8333, 0.0, 0.3515], ["H", 0.6667, 0.1667, 0.3515], ["H", 0.8333, 0.5, 0.3515], ["H", 0.0, 0.8333, 0.3515], ["H", 0.0, 0.3333, 0.3515], ["Si", 0.9978, 0.4983, 0.9989], ["Si", 0.166, 0.8303, 0.999], ["Si", 0.008, 0.0042, 0.0003], ["Si", 0.1676, 0.3339, 0.0003], ["Si", 0.3332, 0.6631, 0.9993], ["Si", 0.3309, 0.1645, 0.0011], ["Si", 0.5004, 0.4981, 0.0011], ["Si", 0.6678, 0.8301, 0.0006], ["Si", 0.4967, 0.9966, 0.0006], ["Si", 0.6629, 0.332, 0.9986], ["Si", 0.8314, 0.6701, 0.0005], ["Si", 0.8321, 0.1647, 0.0], ["C", 0.1657, 0.664, 0.0132], ["C", 0.3307, 0.9975, 0.0144], ["C", 0.1677, 0.1684, 0.0152], ["C", 0.3337, 0.4992, 0.0143], ["C", 0.5006, 0.831, 0.0137], ["C", 0.4983, 0.3305, 0.0141], ["C", 0.666, 0.665, 0.0154], ["C", 0.8364, 0.9989, 0.0132], ["C", 0.6656, 0.1661, 0.0137], ["C", 0.8317, 0.5009, 0.0125], ["C", 0.0012, 0.8339, 0.0134], ["C", 0.9991, 0.3331, 0.0136], ["Si", 0.1665, 0.666, 0.0561], ["Si", 0.3326, 0.9993, 0.0566], ["Si", 0.1667, 0.167, 0.0571], ["Si", 0.3332, 0.4999, 0.0566], ["Si", 0.5, 0.8325, 0.0564], ["Si", 0.4996, 0.3324, 0.0566], ["Si", 0.6664, 0.6662, 0.0571], ["Si", 0.8342, 0.9998, 0.0563], ["Si", 0.6664, 0.1668, 0.0563], ["Si", 0.8328, 0.5, 0.056], ["Si", 0.0004, 0.8335, 0.0564], ["Si", 0.9999, 0.3336, 0.0563], ["C", 0.1667, 0.5, 0.0706], ["C", 0.3333, 0.8333, 0.0706], ["C", 0.1667, 1.0, 0.0706], ["C", 0.3333, 0.3333, 0.0706], ["C", 0.5, 0.6667, 0.0706], ["C", 0.5, 0.1667, 0.0706], ["C", 0.6667, 0.5, 0.0706], ["C", 0.8333, 0.8333, 0.0706], ["C", 0.6667, 1.0, 0.0706], ["C", 0.8333, 0.3333, 0.0706], ["C", 0.0, 0.6667, 0.0706], ["C", 0.0, 0.1667, 0.0706], ["Si", 0.1667, 0.5, 0.1132], ["Si", 0.3333, 0.8333, 0.1132], ["Si", 0.1667, 1.0, 0.1132], ["Si", 0.3333, 0.3333, 0.1132], ["Si", 0.5, 0.6667, 0.1132], ["Si", 0.5, 0.1667, 0.1132], ["Si", 0.6667, 0.5, 0.1132], ["Si", 0.8333, 0.8333, 0.1132], ["Si", 0.6667, 1.0, 0.1132], ["Si", 0.8333, 0.3333, 0.1132], ["Si", 0.0, 0.6667, 0.1132], ["Si", 0.0, 0.1667, 0.1132], ["C", 0.1667, 0.6667, 0.1274], ["C", 0.3333, 0.0, 0.1274], ["C", 0.1667, 0.1667, 0.1274], ["C", 0.3333, 0.5, 0.1274], ["C", 0.5, 0.8333, 0.1274], ["C", 0.5, 0.3333, 0.1274], ["C", 0.6667, 0.6667, 0.1274], ["C", 0.8333, 0.0, 0.1274], ["C", 0.6667, 0.1667, 0.1274], ["C", 0.8333, 0.5, 0.1274], ["C", 0.0, 0.8333, 0.1274], ["C", 0.0, 0.3333, 0.1274], ["Si", 0.1667, 0.6667, 0.1699], ["Si", 0.3333, 0.0, 0.1699], ["Si", 0.1667, 0.1667, 0.1699], ["Si", 0.3333, 0.5, 0.1699], ["Si", 0.5, 0.8333, 0.1699], ["Si", 0.5, 0.3333, 0.1699], ["Si", 0.6667, 0.6667, 0.1699], ["Si", 0.8333, 0.0, 0.1699], ["Si", 0.6667, 0.1667, 0.1699], ["Si", 0.8333, 0.5, 0.1699], ["Si", 0.0, 0.8333, 0.1699], ["Si", 0.0, 0.3333, 0.1699], ["C", 1.0, 0.5, 0.1839], ["C", 0.1667, 0.8333, 0.1839], ["C", 0.0, 0.0, 0.1839], ["C", 0.1667, 0.3333, 0.1839], ["C", 0.3333, 0.6667, 0.1839], ["C", 0.3333, 0.1667, 0.1839], ["C", 0.5, 0.5, 0.1839], ["C", 0.6667, 0.8333, 0.1839], ["C", 0.5, 1.0, 0.1839], ["C", 0.6667, 0.3333, 0.1839], ["C", 0.8333, 0.6667, 0.1839], ["C", 0.8333, 0.1667, 0.1839], ["Si", 1.0, 0.5, 0.2265], ["Si", 0.1667, 0.8333, 0.2265], ["Si", 0.0, 0.0, 0.2265], ["Si", 0.1667, 0.3333, 0.2265], ["Si", 0.3333, 0.6667, 0.2265], ["Si", 0.3333, 0.1667, 0.2265], ["Si", 0.5, 0.5, 0.2265], ["Si", 0.6667, 0.8333, 0.2265], ["Si", 0.5, 1.0, 0.2265], ["Si", 0.6667, 0.3333, 0.2265], ["Si", 0.8333, 0.6667, 0.2265], ["Si", 0.8333, 0.1667, 0.2265], ["C", 0.1667, 0.6667, 0.2406], ["C", 0.3333, 0.0, 0.2406], ["C", 0.1667, 0.1667, 0.2406], ["C", 0.3333, 0.5, 0.2406], ["C", 0.5, 0.8333, 0.2406], ["C", 0.5, 0.3333, 0.2406], ["C", 0.6667, 0.6667, 0.2406], ["C", 0.8333, 0.0, 0.2406], ["C", 0.6667, 0.1667, 0.2406], ["C", 0.8333, 0.5, 0.2406], ["C", 0.0, 0.8333, 0.2406], ["C", 0.0, 0.3333, 0.2406], ["H", 0.1667, 0.6667, 0.2647], ["H", 0.3333, 0.0, 0.2647], ["H", 0.1667, 0.1667, 0.2647], ["H", 0.3333, 0.5, 0.2647], ["H", 0.5, 0.8333, 0.2647], ["H", 0.5, 0.3333, 0.2647], ["H", 0.6667, 0.6667, 0.2647], ["H", 0.8333, 0.0, 0.2647], ["H", 0.6667, 0.1667, 0.2647], ["H", 0.8333, 0.5, 0.2647], ["H", 0.0, 0.8333, 0.2647], ["H", 0.0, 0.3333, 0.2647], ["O", 0.6258, 0.0742, 0.9075], ["B", 0.7548, 0.0583, 0.7386], ["O", 0.3317, 0.6572, 0.9624], ["O", 0.2261, 0.2922, 0.7495], ["O", 0.991, 0.1755, 0.8965], ["O", 0.1809, 0.0318, 0.9192], ["O", 0.1142, 0.7663, 0.8971], ["B", 0.0442, 0.6365, 0.834], ["Mg", 0.6351, 0.6776, 0.7775], ["O", 0.4634, 0.8048, 0.7045], ["B", 0.7535, 0.7758, 0.8963], ["B", 0.4172, 0.4628, 0.8793], ["Mg", 0.0084, 0.8995, 0.8062], ["O", 0.02, 0.649, 0.6959], ["O", 0.6695, 0.3598, 0.8451], ["Mg", 0.2323, 0.7609, 0.7932], ["B", 0.716, 0.7222, 0.9497], ["Mg", 0.5424, 0.401, 0.8167], ["O", 0.8436, 0.8186, 0.7756], ["O", 0.3499, 0.5251, 0.8648], ["Mg", 0.646, 0.193, 0.8725], ["O", 0.2118, 0.9674, 0.7147], ["B", 0.4028, 0.1111, 0.7896], ["O", 0.0512, 0.374, 0.7477], ["O", 0.2076, 0.735, 0.7491], ["Mg", 0.6913, 0.1863, 0.676], ["B", 0.5969, 0.5327, 0.7173], ["Mg", 0.2728, 0.9542, 0.8881], ["O", 0.0723, 0.7559, 0.8183], ["O", 0.0774, 0.5346, 0.8249], ["Mg", 0.3389, 0.6591, 0.7348], ["O", 0.5169, 0.4419, 0.8615], ["O", 0.4602, 0.2087, 0.7663], ["Mg", 0.0336, 0.0317, 0.8774], ["O", 0.4, 0.4243, 0.9086], ["O", 0.7205, 0.1479, 0.7528], ["B", 0.9644, 0.4716, 0.9321], ["O", 0.1619, 0.8027, 0.6536], ["Mg", 0.4349, 0.3873, 0.7562], ["O", 0.864, 0.2841, 0.8714], ["O", 0.4316, 0.1041, 0.8642], ["O", 0.1915, 0.0311, 0.8533], ["B", 0.5502, 0.9469, 0.7082], ["B", 0.3329, 0.1007, 0.8449], ["O", 0.6277, 0.3527, 0.8975], ["Mg", 0.6215, 0.2482, 0.7355], ["B", 0.8023, 0.5058, 0.7757], ["O", 0.4711, 0.7421, 0.77], ["Mg", 0.0118, 0.8077, 0.9315], ["O", 0.318, 0.6302, 0.6517], ["B", 0.8694, 0.9012, 0.7508], ["O", 0.3349, 0.1595, 0.6547], ["O", 0.3119, 0.1546, 0.9637], ["Mg", 0.4826, 0.3391, 0.6725], ["O", 0.6803, 0.7854, 0.8731], ["O", 0.4886, 0.9897, 0.9644], ["O", 0.9, 0.8524, 0.9005], ["O", 0.8249, 0.4017, 0.7895], ["Mg", 0.3361, 0.823, 0.9426], ["Mg", 0.2238, 0.225, 0.7933], ["O", 0.6002, 0.7761, 0.8152], ["O", 0.4841, 0.5002, 0.6524], ["Mg", 0.1304, 0.0767, 0.7327], ["O", 0.9886, 0.9998, 0.6546], ["O", 0.1044, 0.2684, 0.8196], ["O", 0.3991, 0.8537, 0.9005], ["O", 0.1639, 0.8278, 0.9622], ["B", 0.5359, 0.956, 0.8909], ["O", 0.9566, 0.5933, 0.8607], ["O", 0.1701, 0.3647, 0.6531], ["O", 0.676, 0.677, 0.9207], ["B", 0.6099, 0.3896, 0.8698], ["Mg", 0.338, 0.9506, 0.7435], ["O", 0.3547, 0.7067, 0.8181], ["Mg", 0.0, 0.1952, 0.941], ["O", 0.6726, 0.8211, 0.6545], ["B", 0.113, 0.298, 0.7355], ["O", 0.6825, 0.5163, 0.7848], ["Mg", 0.7325, 0.9477, 0.839], ["O", 0.8218, 0.6941, 0.9628], ["B", 0.0646, 0.6667, 0.6669], ["B", 0.9442, 0.2732, 0.8928], ["O", 0.7835, 0.348, 0.706], ["B", 0.1866, 0.0722, 0.9479], ["Mg", 0.3227, 0.9883, 0.6781], ["O", 0.3912, 0.4312, 0.7985], ["Mg", 0.9659, 0.4795, 0.7272], ["Mg", 0.508, 0.6771, 0.6782], ["O", 0.6766, 0.8116, 0.9637], ["O", 0.501, 0.0452, 0.7123], ["Mg", 0.0033, 0.1763, 0.6722], ["O", 0.0125, 0.5354, 0.6514], ["O", 0.0442, 0.025, 0.962], ["O", 0.8885, 0.5817, 0.7518], ["O", 0.5344, 0.3794, 0.7158], ["B", 0.0028, 0.6378, 0.8893], ["O", 0.9268, 0.5537, 0.9147], ["O", 0.8399, 0.0164, 0.7537], ["Mg", 0.2499, 0.4817, 0.8238], ["O", 0.0529, 0.2008, 0.7126], ["Mg", 0.0432, 0.7729, 0.7322], ["O", 0.5761, 0.9539, 0.8615], ["O", 0.7019, 0.0048, 0.7096], ["O", 0.9245, 0.8828, 0.7242], ["O", 0.2811, 0.5135, 0.6978], ["Mg", 0.5631, 0.4116, 0.9324], ["Mg", 0.8648, 0.3779, 0.8331], ["O", 0.3789, 0.1722, 0.8165], ["O", 0.3736, 0.9742, 0.7878], ["Mg", 0.8383, 0.8204, 0.6791], ["Mg", 0.6553, 0.1527, 0.946], ["O", 0.8559, 0.6758, 0.6518], ["O", 0.1711, 0.3334, 0.9636], ["O", 0.5387, 0.5829, 0.738], ["O", 0.659, 0.3416, 0.6532], ["O", 0.9426, 0.0214, 0.8355], ["O", 0.8421, 0.1799, 0.6526], ["O", 0.8283, 0.1587, 0.9635], ["O", 0.8482, 0.1664, 0.8173], ["O", 0.6945, 0.6174, 0.6967], ["Mg", 0.4792, 0.7337, 0.8567], ["B", 0.9686, 0.1563, 0.8244], ["Mg", 0.7986, 0.5102, 0.6806], ["Mg", 0.3393, 0.4934, 0.9431], ["O", 0.5064, 0.502, 0.9647], ["Mg", 0.8876, 0.2646, 0.7775], ["B", 0.4749, 0.7476, 0.8], ["O", 0.9895, 0.4986, 0.962], ["O", 0.6516, 0.3244, 0.9619], ["B", 0.2518, 0.499, 0.6686], ["O", 0.505, 0.0189, 0.6543], ["O", 0.1325, 0.0316, 0.7761], ["O", 0.9854, 0.3648, 0.9196]]}, "definitions": "The barrier for holes is the channel's valence edge less the insulator's, and that for electrons is the insulator's conduction edge less the channel's. By our own rule, the glass's valence edge passes over one filled level for every 20 anions, which in oxides usually puts it 0.2 to 0.7 eV under the highest, and with nitrogen can put it further. Its conduction edge passes over up to as many empty levels that are spread over fewer than ten atoms.", "run_times": ["r²SCAN and HSE06 on the channel's crystal (8 atoms): 8 s on 16 vCPUs (Intel Xeon).", "melt, quench and vibrations of the glass with PET-MAD, 6 runs (132 atoms): 3,853 to 4,611 s each on 4 vCPUs (AMD EPYC).", "r²SCAN relaxation of the glass in the DFT code, 6 runs (132 atoms): 146 to 517 s each on 16 vCPUs (AMD EPYC, Intel Xeon).", "levels of the glass in the DFT code, once with HSE06 and twice with dielectric-dependent PBE0, 6 runs (132 atoms): 343 to 592 s each on 16 vCPUs (Intel Xeon).", "melt and quench of the insulator on the channel with PET-MAD, 10 runs (301 atoms): 1,231 to 1,827 s each on 16 vCPUs (AMD EPYC).", "r²SCAN relaxation of the stack in the DFT code, 10 runs (397 atoms): 206 to 547 s each on 16 vCPUs (Intel Xeon)."]}